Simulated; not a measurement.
{"formula": "Ba6P2NBr3", "space_group": "C2/m", "property": "electric field gradients and quadrupole couplings", "method": {"name": "r²SCAN+rVV10", "program": "dft", "known_error": "In our tests on 74 crystals, 83 quadrupole couplings of various elements lay typically 10% from the measured ones, and within 25% four times in five, though small ones can be far off."}, "notes": ["The gradients are for atoms at rest. Vzz is the tensor's principal value of largest size. A coupling is the size of eQVzz/h, for the isotope's tabulated quadrupole moment Q (Stone, IAEA, INDC(NDS)-0833, 2021). A site's number counts its element's sites in the structure's order.", "The remaining notes are on the crystal's structure and ground state.", "The gap in r²SCAN+rVV10 is typically 20 to 30% too narrow, by our tests."], "caution": "Some of these results are doubtful; see the notes after them.", "structure": {"cell": {"a": 7.765, "b": 13.457, "c": 8.258, "beta": 108.42}, "sites": [["Ba", "4i", 0.2348, 0, 0.7975], ["Ba", "8j", 0.2204, 0.1523, 0.2037], ["P", "4g", 0, 0.3337, 0], ["N", "2a", 0, 0, 0], ["Br", "2d", 0, 0.5, 0.5], ["Br", "4h", 0, 0.1719, 0.5]], "relaxed_in": "r²SCAN+rVV10", "starting_structure": "a calculated one from the Alexandria database"}, "values": {"sites": {"Ba1": {"Vzz_1e21_V_per_m2": 2.96, "asymmetry": 0.11, "isotope": "137Ba", "quadrupole_coupling_size_MHz": 16.9, "highest_NQR_line_MHz": 8.47}, "Ba2": {"Vzz_1e21_V_per_m2": 2.07, "asymmetry": 0.19, "isotope": "137Ba", "quadrupole_coupling_size_MHz": 11.8, "highest_NQR_line_MHz": 5.94}, "P": {"Vzz_1e21_V_per_m2": 1.32, "asymmetry": 0.02}, "N": {"Vzz_1e21_V_per_m2": 0.49, "asymmetry": 0.19, "isotope": "14N", "quadrupole_coupling_size_MHz": 0.243, "highest_NQR_line_MHz": 0.193}, "Br1": {"Vzz_1e21_V_per_m2": -2.54, "asymmetry": 1.0, "isotope": "79Br", "quadrupole_coupling_size_MHz": 19.0, "highest_NQR_line_MHz": 11.0}, "Br2": {"Vzz_1e21_V_per_m2": -1.65, "asymmetry": 0.32, "Vzz_axis": "at 55° to its shortest bond (to Ba)", "isotope": "79Br", "quadrupole_coupling_size_MHz": 12.3, "highest_NQR_line_MHz": 6.25}}}, "ground_state": {"method": "r²SCAN+rVV10", "program": "dft", "energy_above_hull_meV_per_atom": 25, "magnetic_order": "none"}, "notes_on_the_results": {"notes": ["By Löwdin's projections, Br1's p orbital along the axis of Vzz holds 1.82 electrons, and the two across it 1.80 each on average; Br2's p orbital along the axis of Vzz holds 1.82 electrons, and the two across it 1.80 each on average. These counts move charge from anions to cations, so they compare only between sites with like neighbours, and to about 0.03 electron. In our tests an imbalance of under 0.2 electron followed the gradient poorly.", "Where the asymmetry is near 1, Vzz's sign and axis say little."]}, "run_times": {"this_property": ["r²SCAN+rVV10 single point with electric field gradients (12 atoms, 100 k-points): 12 s on 16 vCPUs (Intel Xeon).", "r²SCAN+rVV10 single point (12 atoms, 100 k-points): 12 s on 16 vCPUs (Intel Xeon).", "Together these used 6.4 vCPU-minutes."]}}